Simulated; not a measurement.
{"formula": "Ca2Ni3B6", "space_group": "Cmmm", "property": "relaxed structure and formation energy", "method": {"name": "r²SCAN", "program": "dft", "known_error": "On alloys and other crystals with few anions or none in our tests, it missed measured formation enthalpies by 0.05 eV per atom and volumes by 1.5% on average. Its competing phases and elements may have used any of our builds. Put on one zero, their energies agreed within 0.13 meV per atom in nine of ten, but about one magnetic run in fifty ended in another state."}, "notes": ["A learned potential took the relaxation's first steps, and DFT finished it. No distortion of lower symmetry was looked for, except any that an order of spins or orbitals brings, so the crystal may be unstable against one.", "The hull is built from a list of measured and predicted phases of these elements, in the same method. Most of those were relaxed by a learned potential and then loosely by DFT, which in a few left the potential's cell as it was.", "In our tests the cohesive energies of 22 transition metals missed by 0.4 eV per atom on average, and a compound carries its elements' errors in proportion.", "The states at the Fermi level are averaged over about 0.1 eV.", "A label such as Ni1 counts that element's sites, in the structure's order.", "The formation energy is relative to fcc Ca, ferromagnetic fcc Ni and α-rhombohedral B.", "Our list of phases has no other structure of this formula, so none was compared."], "structure": {"cell": {"a": 7.706, "b": 8.664, "c": 3.453}, "sites": [["Ca", "4i", 0, 0.2243, 0], ["Ni", "2c", 0.5, 0, 0.5], ["Ni", "4g", 0.2763, 0, 0], ["B", "4h", 0.1142, 0, 0.5], ["B", "8q", 0.2382, 0.3505, 0.5]], "relaxed_in": "r²SCAN", "before_relaxation": {"source": "a calculated one from the Alexandria database", "space_group": "Cmmm", "cell": {"a": 7.761, "b": 8.675, "c": 3.479}, "sites": [["Ca", "4i", 0, 0.2246, 0], ["Ni", "2c", 0.5, 0, 0.5], ["Ni", "4g", 0.2748, 0, 0], ["B", "4h", 0.1132, 0, 0.5], ["B", "8q", 0.2395, 0.3502, 0.5]]}}, "values": {"formation_energy_eV_per_atom": -0.353, "energy_above_hull_meV_per_atom": 81, "cohesive_energy_eV_per_atom": 5.38, "band_gap_eV": 0.0, "states_at_fermi_level_per_eV_per_atom": 0.26, "unenhanced_sommerfeld_coefficient_mJ_per_K2_per_mol_of_atoms": 0.62, "density_g_per_cm3": 4.63, "volume_Å3_per_atom": 10.48, "magnetic_order": "none", "dimensions_of_bonding": 3, "is_polar": false, "nearest_neighbours_Å": {"B–B": 1.72, "Ni–B": 2.13, "Ca–B": 2.73}, "neighbours": {"Ca": "12 B (4 at 2.73, 4 at 2.74 and 4 at 2.75 Å) and 6 Ni (2 at 2.88 and 4 at 2.95 Å)", "Ni1": "4 B at 2.25 Å, 4 Ni at 2.44 Å and 4 Ca at 2.95 Å [2 more B at 2.97 Å]", "Ni2": "6 B (2 at 2.13 and 4 at 2.16 Å), 2 Ni at 2.44 Å and 4 Ca (2 at 2.88 and 2 at 2.95 Å)", "B1": "3 B (2 at 1.72 and 1 at 1.76 Å), 2 Ni at 2.13 Å and 4 Ca at 2.74 Å", "B2": "2 B at 1.72 and 1.75 Å (133° apart), 3 Ni (2 at 2.16 and 1 at 2.25 Å) and 4 Ca (2 at 2.73 and 2 at 2.75 Å)"}, "shortest_distances_of_other_pairs_Å": {"Ca–Ca": 3.45}, "lowest_mixture_of_other_formulas": [{"formula": "CaNi2B2", "space_group": "C2/c", "share_of_atoms": 0.682, "formation_energy_eV_per_atom": -0.413, "structure_is_from": "our own calculations"}, {"formula": "CaB6", "space_group": "Pm-3m", "share_of_atoms": 0.318, "formation_energy_eV_per_atom": -0.477, "structure_is_from": "the Materials Project"}], "energy_above_that_mixture_meV_per_atom": 81}, "notes_on_the_results": {"notes": ["No lower state came from starting with parallel or opposed spins.", "Its electrons could fill whole bands, but these overlap the next by at least 1.23 eV."]}, "run_times": {"relaxation_and_ground_state": ["The learned potential PET-OMat, first guess at the structure, which DFT may not use (11 atoms): 9 s on 4 vCPUs (AMD EPYC).", "r²SCAN single point, 7 runs (11 atoms): from 15 s (72 k-points, spin-polarised) to 39 s (784 k-points) on 4 vCPUs (Intel Xeon), summing to 3.0 min.", "r²SCAN single point, 4 runs (22 atoms, 144 k-points, spin-polarised, light settings): 7 to 9 s each on 16 vCPUs (AMD EPYC), summing to 32 s.", "r²SCAN relaxation (11 atoms, 350 k-points, 6 steps): 14 s on 16 vCPUs (Intel Xeon).", "r²SCAN single point with band energies (11 atoms, 400 k-points, bands at 322 k-points): 7 s on 16 vCPUs (AMD EPYC).", "Together these used 27 vCPU-minutes."]}}